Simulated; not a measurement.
{"material": "amorphous Be₀.₆Y₀.₄O₁.₂ on GaN", "family": "amorphous insulators on GaN and silicon carbide", "design": {"channel": "GaN", "host": "Be", "guest": "Y", "share": 0.4, "nitrogen": 0}, "what": "one periodic stack of amorphous Be₀.₆Y₀.₄O₁.₂ and GaN(0001), with two interfaces", "formula": "Be36Ga120Y24H18N120O81", "method": "Quenched from the melt with the learned potential PET-MAD, and partly relaxed in r²SCAN with the channel's inner planes held. The barriers use this stack's line-up, HSE06 edges for the channel, and dielectric-dependent PBE0 edges for the vibrating glass. The channel is two mirrored halves, whose backs are capped with hydrogen and face each other across a gap.", "check_against_measurements": {"summary": "Barriers for holes were compared with 18 photoemission values from three groups, mostly of simple oxides on GaN. A change of insulator within one group's values was 0.63 eV off, against 1.03 eV for predicting no change, but among the metal oxides alone it was hardly better than predicting no change. Barriers for electrons failed the same check (1.6 eV off, no better than no change), and oxynitrides, the interface's own dipole and the other properties are unchecked.", "properties": {"barrier for holes": {"bar": "missed, with an error in a change of 0.63 eV, where 0.5 was allowed and predicting no change gives 1.03", "least_change_taken_as_resolved": "0.65 eV"}}, "failed": {"barrier for electrons": "an error in a change of 1.63 eV, against a bar of 0.50 and 1.60 for predicting no change"}}, "known_limit": "Against 12 measured cases on GaN and SiC, ten of this method's conduction edges were within about 0.8 eV, as often high as low. MgO's was about 3 eV too low, and that of an oxide of Al and Ti 1.5 eV too high. So a change in the barrier for electrons between insulators was no better than predicting none.", "caveats": ["By our own rule, a cell is partly crystallised if its cations' strongest Bragg peak is over half a perfect crystal's. Glassy ones have 0.15 to 0.4 of it, and some lie between.", "The hybrid's gaps of these glasses can miss those of real films by about 2 eV either way. Silica's is 9.9 eV against a measured 8.9 (Afanas'ev and Stesmans, 2000), and MgO's barriers on GaN are 2.3 eV for holes and 0.1 for electrons, against a measured 1.2 and 2.8 (Supardan and colleagues, 2019)."], "quench_ps": 14.1, "partly_crystallised": false, "strongest_bragg_peak_of_the_cations": 0.125, "barriers_ev": {"electrons": 1.95, "holes": 1.608}, "r2scan_gap_at_one_k_point_ev": 2.399, "largest_force_left_ev_angstrom": 0.041, "structure_from_learned_potential": {"lattice_angstrom": [[9.567, 5.524, 0.0], [-9.567, 5.524, 0.0], [0.0, 0.0, 46.568]], "sites_fractional": [["Ga", 0.9945, 0.5, 0.6017], ["Ga", 0.1715, 0.8282, 0.6009], ["Ga", 0.9951, 0.9946, 0.603], ["Ga", 0.1666, 0.3276, 0.6021], ["Ga", 0.3269, 0.6556, 0.6022], ["Ga", 0.3291, 0.162, 0.6021], ["Ga", 0.499, 0.4972, 0.5998], ["Ga", 0.6646, 0.8276, 0.6014], ["Ga", 0.5046, 0.9946, 0.6036], ["Ga", 0.6626, 0.3249, 0.6038], ["Ga", 0.8294, 0.6617, 0.6007], ["Ga", 0.8377, 0.1689, 0.6054], ["N", 0.1627, 0.6602, 0.5875], ["N", 0.3385, 0.9988, 0.5895], ["N", 0.1619, 0.1597, 0.588], ["N", 0.3309, 0.4939, 0.5877], ["N", 0.4946, 0.8254, 0.5892], ["N", 0.4985, 0.3271, 0.5891], ["N", 0.6669, 0.6651, 0.5868], ["N", 0.831, 0.0002, 0.5896], ["N", 0.6688, 0.1622, 0.5894], ["N", 0.8255, 0.4924, 0.5882], ["N", 0.0017, 0.8294, 0.5892], ["N", 0.0015, 0.3346, 0.5896], ["Ga", 0.1661, 0.6656, 0.5461], ["Ga", 0.3348, 0.0003, 0.547], ["Ga", 0.1659, 0.1658, 0.5466], ["Ga", 0.3327, 0.4993, 0.5463], ["Ga", 0.4991, 0.8325, 0.5471], ["Ga", 0.5004, 0.3322, 0.5469], ["Ga", 0.667, 0.6669, 0.5458], ["Ga", 0.8333, 0.001, 0.5473], ["Ga", 0.6675, 0.1661, 0.5475], ["Ga", 0.8319, 0.4985, 0.5466], ["Ga", 0.0004, 0.8333, 0.5469], ["Ga", 0.9999, 0.3331, 0.5473], ["N", 0.0, 0.5, 0.533], ["N", 0.1667, 0.8333, 0.533], ["N", 0.0, 0.0, 0.533], ["N", 0.1667, 0.3333, 0.533], ["N", 0.3333, 0.6667, 0.533], ["N", 0.3333, 0.1667, 0.533], ["N", 0.5, 0.5, 0.533], ["N", 0.6667, 0.8333, 0.533], ["N", 0.5, 0.0, 0.533], ["N", 0.6667, 0.3333, 0.533], ["N", 0.8333, 0.6667, 0.533], ["N", 0.8333, 0.1667, 0.533], ["Ga", 0.0, 0.5, 0.491], ["Ga", 0.1667, 0.8333, 0.491], ["Ga", 0.0, 0.0, 0.491], ["Ga", 0.1667, 0.3333, 0.491], ["Ga", 0.3333, 0.6667, 0.491], ["Ga", 0.3333, 0.1667, 0.491], ["Ga", 0.5, 0.5, 0.491], ["Ga", 0.6667, 0.8333, 0.491], ["Ga", 0.5, 0.0, 0.491], ["Ga", 0.6667, 0.3333, 0.491], ["Ga", 0.8333, 0.6667, 0.491], ["Ga", 0.8333, 0.1667, 0.491], ["N", 0.1667, 0.6667, 0.4772], ["N", 0.3333, 1.0, 0.4772], ["N", 0.1667, 0.1667, 0.4772], ["N", 0.3333, 0.5, 0.4772], ["N", 0.5, 0.8333, 0.4772], ["N", 0.5, 0.3333, 0.4772], ["N", 0.6667, 0.6667, 0.4772], ["N", 0.8333, 1.0, 0.4772], ["N", 0.6667, 0.1667, 0.4772], ["N", 0.8333, 0.5, 0.4772], ["N", 0.0, 0.8333, 0.4772], ["N", 1.0, 0.3333, 0.4772], ["Ga", 0.1667, 0.6667, 0.4352], ["Ga", 0.3333, 1.0, 0.4352], ["Ga", 0.1667, 0.1667, 0.4352], ["Ga", 0.3333, 0.5, 0.4352], ["Ga", 0.5, 0.8333, 0.4352], ["Ga", 0.5, 0.3333, 0.4352], ["Ga", 0.6667, 0.6667, 0.4352], ["Ga", 0.8333, 1.0, 0.4352], ["Ga", 0.6667, 0.1667, 0.4352], ["Ga", 0.8333, 0.5, 0.4352], ["Ga", 0.0, 0.8333, 0.4352], ["Ga", 1.0, 0.3333, 0.4352], ["N", 0.0, 0.5, 0.4215], ["N", 0.1667, 0.8333, 0.4215], ["N", 0.0, 0.0, 0.4215], ["N", 0.1667, 0.3333, 0.4215], ["N", 0.3333, 0.6667, 0.4215], ["N", 0.3333, 0.1667, 0.4215], ["N", 0.5, 0.5, 0.4215], ["N", 0.6667, 0.8333, 0.4215], ["N", 0.5, 0.0, 0.4215], ["N", 0.6667, 0.3333, 0.4215], ["N", 0.8333, 0.6667, 0.4215], ["N", 0.8333, 0.1667, 0.4215], ["Ga", 0.0, 0.5, 0.3794], ["Ga", 0.1667, 0.8333, 0.3794], ["Ga", 0.0, 0.0, 0.3794], ["Ga", 0.1667, 0.3333, 0.3794], ["Ga", 0.3333, 0.6667, 0.3794], ["Ga", 0.3333, 0.1667, 0.3794], ["Ga", 0.5, 0.5, 0.3794], ["Ga", 0.6667, 0.8333, 0.3794], ["Ga", 0.5, 0.0, 0.3794], ["Ga", 0.6667, 0.3333, 0.3794], ["Ga", 0.8333, 0.6667, 0.3794], ["Ga", 0.8333, 0.1667, 0.3794], ["N", 0.1667, 0.6667, 0.3657], ["N", 0.3333, 1.0, 0.3657], ["N", 0.1667, 0.1667, 0.3657], ["N", 0.3333, 0.5, 0.3657], ["N", 0.5, 0.8333, 0.3657], ["N", 0.5, 0.3333, 0.3657], ["N", 0.6667, 0.6667, 0.3657], ["N", 0.8333, 1.0, 0.3657], ["N", 0.6667, 0.1667, 0.3657], ["N", 0.8333, 0.5, 0.3657], ["N", 0.0, 0.8333, 0.3657], ["N", 1.0, 0.3333, 0.3657], ["H", 0.3333, 1.0, 0.3438], ["H", 0.1667, 0.1667, 0.3438], ["H", 0.3333, 0.5, 0.3438], ["H", 0.5, 0.8333, 0.3438], ["H", 0.6667, 0.6667, 0.3438], ["H", 0.6667, 0.1667, 0.3438], ["H", 0.8333, 0.5, 0.3438], ["H", 0.0, 0.8333, 0.3438], ["H", 1.0, 0.3333, 0.3438], ["Ga", 0.0037, 0.505, 0.0032], ["Ga", 0.1692, 0.8333, 0.9999], ["Ga", 0.9999, 0.9976, 0.9988], ["Ga", 0.1728, 0.3403, 0.9995], ["Ga", 0.3335, 0.6661, 0.0009], ["Ga", 0.3329, 0.1679, 0.0002], ["Ga", 0.5003, 0.5005, 0.001], ["Ga", 0.6678, 0.8394, 0.9986], ["Ga", 0.5038, 0.0057, 0.9999], ["Ga", 0.6776, 0.3397, 0.9988], ["Ga", 0.8335, 0.6679, 0.0007], ["Ga", 0.8432, 0.1722, 0.9986], ["N", 0.1717, 0.6724, 0.0152], ["N", 0.3354, 0.0027, 0.0138], ["N", 0.1663, 0.168, 0.0128], ["N", 0.3367, 0.5017, 0.0153], ["N", 0.5006, 0.8367, 0.0129], ["N", 0.5041, 0.3329, 0.0125], ["N", 0.6673, 0.6712, 0.0131], ["N", 0.8361, 0.0012, 0.0132], ["N", 0.673, 0.1706, 0.0127], ["N", 0.8351, 0.5037, 0.0152], ["N", 0.0025, 0.8335, 0.0135], ["N", 0.0058, 0.3372, 0.0139], ["Ga", 0.1678, 0.668, 0.0564], ["Ga", 0.3336, 0.0001, 0.0557], ["Ga", 0.1663, 0.1668, 0.0552], ["Ga", 0.3334, 0.4999, 0.0563], ["Ga", 0.5002, 0.8337, 0.0553], ["Ga", 0.5009, 0.3331, 0.0553], ["Ga", 0.6668, 0.6678, 0.0554], ["Ga", 0.8337, 0.0, 0.0551], ["Ga", 0.6679, 0.1675, 0.0551], ["Ga", 0.833, 0.5003, 0.0564], ["Ga", 0.0006, 0.8335, 0.0555], ["Ga", 0.0008, 0.3331, 0.0558], ["N", 0.0, 0.5, 0.0695], ["N", 0.1667, 0.8333, 0.0695], ["N", 0.0, 0.0, 0.0695], ["N", 0.1667, 0.3333, 0.0695], ["N", 0.3333, 0.6667, 0.0695], ["N", 0.3333, 0.1667, 0.0695], ["N", 0.5, 0.5, 0.0695], ["N", 0.6667, 0.8333, 0.0695], ["N", 0.5, 0.0, 0.0695], ["N", 0.6667, 0.3333, 0.0695], ["N", 0.8333, 0.6667, 0.0695], ["N", 0.8333, 0.1667, 0.0695], ["Ga", 0.0, 0.5, 0.1115], ["Ga", 0.1667, 0.8333, 0.1115], ["Ga", 0.0, 0.0, 0.1115], ["Ga", 0.1667, 0.3333, 0.1115], ["Ga", 0.3333, 0.6667, 0.1115], ["Ga", 0.3333, 0.1667, 0.1115], ["Ga", 0.5, 0.5, 0.1115], ["Ga", 0.6667, 0.8333, 0.1115], ["Ga", 0.5, 0.0, 0.1115], ["Ga", 0.6667, 0.3333, 0.1115], ["Ga", 0.8333, 0.6667, 0.1115], ["Ga", 0.8333, 0.1667, 0.1115], ["N", 0.1667, 0.6667, 0.1253], ["N", 0.3333, 1.0, 0.1253], ["N", 0.1667, 0.1667, 0.1253], ["N", 0.3333, 0.5, 0.1253], ["N", 0.5, 0.8333, 0.1253], ["N", 0.5, 0.3333, 0.1253], ["N", 0.6667, 0.6667, 0.1253], ["N", 0.8333, 1.0, 0.1253], ["N", 0.6667, 0.1667, 0.1253], ["N", 0.8333, 0.5, 0.1253], ["N", 0.0, 0.8333, 0.1253], ["N", 1.0, 0.3333, 0.1253], ["Ga", 0.1667, 0.6667, 0.1673], ["Ga", 0.3333, 1.0, 0.1673], ["Ga", 0.1667, 0.1667, 0.1673], ["Ga", 0.3333, 0.5, 0.1673], ["Ga", 0.5, 0.8333, 0.1673], ["Ga", 0.5, 0.3333, 0.1673], ["Ga", 0.6667, 0.6667, 0.1673], ["Ga", 0.8333, 1.0, 0.1673], ["Ga", 0.6667, 0.1667, 0.1673], ["Ga", 0.8333, 0.5, 0.1673], ["Ga", 0.0, 0.8333, 0.1673], ["Ga", 1.0, 0.3333, 0.1673], ["N", 0.0, 0.5, 0.1811], ["N", 0.1667, 0.8333, 0.1811], ["N", 0.0, 0.0, 0.1811], ["N", 0.1667, 0.3333, 0.1811], ["N", 0.3333, 0.6667, 0.1811], ["N", 0.3333, 0.1667, 0.1811], ["N", 0.5, 0.5, 0.1811], ["N", 0.6667, 0.8333, 0.1811], ["N", 0.5, 0.0, 0.1811], ["N", 0.6667, 0.3333, 0.1811], ["N", 0.8333, 0.6667, 0.1811], ["N", 0.8333, 0.1667, 0.1811], ["Ga", 0.0, 0.5, 0.2231], ["Ga", 0.1667, 0.8333, 0.2231], ["Ga", 0.0, 0.0, 0.2231], ["Ga", 0.1667, 0.3333, 0.2231], ["Ga", 0.3333, 0.6667, 0.2231], ["Ga", 0.3333, 0.1667, 0.2231], ["Ga", 0.5, 0.5, 0.2231], ["Ga", 0.6667, 0.8333, 0.2231], ["Ga", 0.5, 0.0, 0.2231], ["Ga", 0.6667, 0.3333, 0.2231], ["Ga", 0.8333, 0.6667, 0.2231], ["Ga", 0.8333, 0.1667, 0.2231], ["N", 0.1667, 0.6667, 0.2368], ["N", 0.3333, 1.0, 0.2368], ["N", 0.1667, 0.1667, 0.2368], ["N", 0.3333, 0.5, 0.2368], ["N", 0.5, 0.8333, 0.2368], ["N", 0.5, 0.3333, 0.2368], ["N", 0.6667, 0.6667, 0.2368], ["N", 0.8333, 1.0, 0.2368], ["N", 0.6667, 0.1667, 0.2368], ["N", 0.8333, 0.5, 0.2368], ["N", 0.0, 0.8333, 0.2368], ["N", 1.0, 0.3333, 0.2368], ["H", 0.3333, 1.0, 0.2587], ["H", 0.1667, 0.1667, 0.2587], ["H", 0.3333, 0.5, 0.2587], ["H", 0.5, 0.8333, 0.2587], ["H", 0.6667, 0.6667, 0.2587], ["H", 0.6667, 0.1667, 0.2587], ["H", 0.8333, 0.5, 0.2587], ["H", 0.0, 0.8333, 0.2587], ["H", 1.0, 0.3333, 0.2587], ["O", 0.8204, 0.7602, 0.9038], ["O", 0.9974, 0.269, 0.8115], ["Be", 0.4279, 0.0652, 0.7133], ["O", 0.2972, 0.6169, 0.9629], ["Y", 0.8623, 0.3363, 0.8336], ["O", 0.0682, 0.1332, 0.7786], ["O", 0.1728, 0.4004, 0.709], ["O", 0.5729, 0.6534, 0.8043], ["Be", 0.1334, 0.4433, 0.8048], ["O", 0.5595, 0.3658, 0.7424], ["O", 0.1132, 0.1172, 0.6925], ["Be", 0.484, 0.0153, 0.8367], ["Y", 0.8766, 0.9127, 0.8698], ["Be", 0.8242, 0.3272, 0.654], ["O", 0.5952, 0.4909, 0.9059], ["Be", 0.6683, 0.6551, 0.6499], ["Be", 0.6203, 0.2273, 0.8693], ["O", 0.7179, 0.0944, 0.7777], ["Be", 0.3377, 0.0017, 0.9576], ["O", 0.1103, 0.7342, 0.7347], ["O", 0.1471, 0.5482, 0.9171], ["O", 0.0991, 0.4652, 0.7692], ["O", 0.4837, 0.4965, 0.9615], ["Be", 0.1999, 0.1415, 0.7629], ["O", 0.8067, 0.595, 0.724], ["O", 0.6572, 0.808, 0.641], ["Be", 0.2922, 0.605, 0.9028], ["Be", 0.4799, 0.4917, 0.6694], ["Y", 0.9302, 0.5495, 0.7608], ["O", 0.8086, 0.336, 0.7409], ["Be", 0.0115, 0.5219, 0.9041], ["O", 0.823, 0.8306, 0.7016], ["Y", 0.6619, 0.3947, 0.7013], ["Be", 0.8305, 0.2712, 0.7129], ["O", 0.3627, 0.358, 0.6818], ["O", 0.3323, 0.2849, 0.9068], ["O", 0.1168, 0.7384, 0.8587], ["Y", 0.6851, 0.0396, 0.9363], ["O", 0.7141, 0.3783, 0.9594], ["Be", 0.2778, 0.2721, 0.6549], ["Be", 0.5728, 0.138, 0.6597], ["O", 0.9879, 0.7192, 0.6829], ["O", 0.5385, 0.1554, 0.6909], ["O", 0.2842, 0.6295, 0.6406], ["O", 0.8765, 0.7133, 0.8443], ["O", 0.3256, 0.1418, 0.9588], ["O", 0.9196, 0.5732, 0.9192], ["O", 0.85, 0.3626, 0.6869], ["Y", 0.9613, 0.8897, 0.7831], ["Be", 0.3554, 0.3718, 0.8355], ["O", 0.0924, 0.0028, 0.8978], ["O", 0.0097, 0.9838, 0.9592], ["O", 0.4065, 0.7823, 0.7622], ["O", 0.8252, 0.6576, 0.7804], ["O", 0.28, 0.2032, 0.8364], ["Y", 0.1484, 0.9669, 0.6637], ["O", 0.8491, 0.1436, 0.7177], ["Be", 0.3416, 0.5035, 0.9498], ["O", 0.6586, 0.8612, 0.8529], ["O", 0.7838, 0.4037, 0.7972], ["O", 0.1821, 0.3228, 0.6415], ["O", 0.6669, 0.2883, 0.6439], ["Be", 0.1879, 0.0882, 0.7184], ["Y", 0.6107, 0.9308, 0.7366], ["O", 0.4224, 0.4753, 0.862], ["O", 0.0796, 0.5255, 0.8242], ["O", 0.3649, 0.9645, 0.8611], ["O", 0.7758, 0.0283, 0.8944], ["Be", 0.9252, 0.625, 0.6544], ["Y", 0.6043, 0.2238, 0.7716], ["O", 0.6202, 0.6033, 0.6833], ["Y", 0.8833, 0.0332, 0.6791], ["O", 0.466, 0.1124, 0.8117], ["Y", 0.0086, 0.8182, 0.933], ["Be", 0.4303, 0.4949, 0.7954], ["Be", 0.4044, 0.3236, 0.7532], ["Y", 0.6475, 0.6329, 0.7516], ["O", 0.9583, 0.5052, 0.6419], ["O", 0.1208, 0.9798, 0.7473], ["Be", 0.0812, 0.5843, 0.8534], ["Y", 0.1113, 0.4443, 0.6679], ["O", 0.523, 0.5217, 0.638], ["Y", 0.5195, 0.306, 0.9336], ["O", 0.9611, 0.4722, 0.8732], ["O", 0.9151, 0.9932, 0.8222], ["O", 0.8301, 0.659, 0.9607], ["O", 0.8679, 0.2106, 0.6451], ["Be", 0.1493, 0.5685, 0.9499], ["O", 0.5341, 0.1947, 0.8967], ["O", 0.8094, 0.6469, 0.6406], ["O", 0.7541, 0.8652, 0.7647], ["O", 0.4904, 0.0272, 0.9594], ["O", 0.6526, 0.1136, 0.8534], ["O", 0.3947, 0.5581, 0.9157], ["O", 0.5401, 0.7079, 0.7239], ["Be", 0.275, 0.8085, 0.866], ["O", 0.263, 0.993, 0.7066], ["O", 0.3152, 0.6961, 0.8755], ["O", 0.4616, 0.8742, 0.8194], ["Be", 0.8631, 0.5212, 0.9517], ["Y", 0.3315, 0.8987, 0.7865], ["O", 0.1073, 0.8289, 0.8045], ["Be", 0.2339, 0.2988, 0.7051], ["O", 0.4723, 0.0382, 0.7431], ["Be", 0.2382, 0.7226, 0.6558], ["O", 0.6407, 0.9039, 0.6881], ["O", 0.2662, 0.2365, 0.7332], ["Be", 0.4283, 0.4498, 0.8952], ["O", 0.1985, 0.8606, 0.9596], ["Be", 0.3852, 0.2124, 0.8098], ["Be", 0.1673, 0.8903, 0.7312], ["O", 0.3046, 0.1577, 0.6415], ["Be", 0.0387, 0.7652, 0.8338], ["O", 0.6921, 0.3751, 0.854], ["Be", 0.0951, 0.6972, 0.7019], ["O", 0.193, 0.6622, 0.6867], ["Y", 0.6992, 0.5355, 0.8174], ["O", 0.5419, 0.9948, 0.6438], ["O", 0.0085, 0.535, 0.9646], ["O", 0.2045, 0.3539, 0.96], ["Be", 0.0187, 0.1424, 0.8096], ["O", 0.6558, 0.8501, 0.9585], ["Y", 0.3055, 0.1166, 0.8753], ["Y", 0.7941, 0.5594, 0.8831], ["O", 0.3451, 0.1905, 0.777], ["Y", 0.4335, 0.6611, 0.8419], ["Y", 0.676, 0.9076, 0.8049], ["Y", 0.147, 0.172, 0.9348], ["Be", 0.8667, 0.7191, 0.7026], ["O", 0.2933, 0.4686, 0.8135], ["Y", 0.3038, 0.5765, 0.7413], ["Be", 0.595, 0.893, 0.6568], ["O", 0.4794, 0.3894, 0.8111], ["O", 0.8558, 0.1705, 0.9597], ["Y", 0.9442, 0.2345, 0.7613], ["O", 0.9821, 0.9795, 0.6422], ["Y", 0.6394, 0.6698, 0.9344], ["Be", 0.6815, 0.9999, 0.868], ["O", 0.1953, 0.8205, 0.6405], ["O", 0.4145, 0.4756, 0.7616], ["Be", 0.6503, 0.7559, 0.6976]]}, "structure_after_r2scan": {"lattice_angstrom": [[9.567, 5.524, 0.0], [-9.567, 5.524, 0.0], [0.0, 0.0, 46.568]], "sites_fractional": [["Ga", 0.9935, 0.5013, 0.602], ["Ga", 0.1705, 0.8292, 0.6011], ["Ga", 0.994, 0.9959, 0.6033], ["Ga", 0.1673, 0.3292, 0.6022], ["Ga", 0.326, 0.6567, 0.6024], ["Ga", 0.3283, 0.1626, 0.6021], ["Ga", 0.4985, 0.4983, 0.5999], ["Ga", 0.664, 0.829, 0.6016], ["Ga", 0.5045, 0.9959, 0.6037], ["Ga", 0.6615, 0.3253, 0.604], ["Ga", 0.8283, 0.6624, 0.6009], ["Ga", 0.8381, 0.1712, 0.6057], ["N", 0.162, 0.6614, 0.5876], ["N", 0.3381, 0.9995, 0.5895], ["N", 0.1613, 0.1607, 0.5881], ["N", 0.331, 0.4956, 0.5877], ["N", 0.4942, 0.8265, 0.5892], ["N", 0.4979, 0.3281, 0.5892], ["N", 0.6663, 0.6663, 0.5869], ["N", 0.8304, 0.0016, 0.5898], ["N", 0.6689, 0.1635, 0.5895], ["N", 0.8245, 0.4931, 0.5883], ["N", 0.0007, 0.8305, 0.5893], ["N", 0.0018, 0.3363, 0.5898], ["Ga", 0.1659, 0.6656, 0.5463], ["Ga", 0.3348, 0.0004, 0.5471], ["Ga", 0.1658, 0.1659, 0.5467], ["Ga", 0.3326, 0.4996, 0.5464], ["Ga", 0.4989, 0.8326, 0.5471], ["Ga", 0.5004, 0.3323, 0.547], ["Ga", 0.667, 0.6672, 0.5459], ["Ga", 0.8333, 0.0013, 0.5475], ["Ga", 0.6676, 0.1663, 0.5475], ["Ga", 0.8318, 0.4986, 0.5467], ["Ga", 0.0003, 0.8335, 0.5471], ["Ga", 0.0001, 0.3335, 0.5475], ["N", 0.0, 0.5, 0.533], ["N", 0.1667, 0.8333, 0.533], ["N", 0.0, 0.0, 0.533], ["N", 0.1667, 0.3333, 0.533], ["N", 0.3333, 0.6667, 0.533], ["N", 0.3333, 0.1667, 0.533], ["N", 0.5, 0.5, 0.533], ["N", 0.6667, 0.8333, 0.533], ["N", 0.5, 0.0, 0.533], ["N", 0.6667, 0.3333, 0.533], ["N", 0.8333, 0.6667, 0.533], ["N", 0.8333, 0.1667, 0.533], ["Ga", 0.0, 0.5, 0.491], ["Ga", 0.1667, 0.8333, 0.491], ["Ga", 0.0, 0.0, 0.491], ["Ga", 0.1667, 0.3333, 0.491], ["Ga", 0.3333, 0.6667, 0.491], ["Ga", 0.3333, 0.1667, 0.491], ["Ga", 0.5, 0.5, 0.491], ["Ga", 0.6667, 0.8333, 0.491], ["Ga", 0.5, 0.0, 0.491], ["Ga", 0.6667, 0.3333, 0.491], ["Ga", 0.8333, 0.6667, 0.491], ["Ga", 0.8333, 0.1667, 0.491], ["N", 0.1667, 0.6667, 0.4772], ["N", 0.3333, 1.0, 0.4772], ["N", 0.1667, 0.1667, 0.4772], ["N", 0.3333, 0.5, 0.4772], ["N", 0.5, 0.8333, 0.4772], ["N", 0.5, 0.3333, 0.4772], ["N", 0.6667, 0.6667, 0.4772], ["N", 0.8333, 1.0, 0.4772], ["N", 0.6667, 0.1667, 0.4772], ["N", 0.8333, 0.5, 0.4772], ["N", 0.0, 0.8333, 0.4772], ["N", 1.0, 0.3333, 0.4772], ["Ga", 0.1667, 0.6667, 0.4352], ["Ga", 0.3333, 1.0, 0.4352], ["Ga", 0.1667, 0.1667, 0.4352], ["Ga", 0.3333, 0.5, 0.4352], ["Ga", 0.5, 0.8333, 0.4352], ["Ga", 0.5, 0.3333, 0.4352], ["Ga", 0.6667, 0.6667, 0.4352], ["Ga", 0.8333, 1.0, 0.4352], ["Ga", 0.6667, 0.1667, 0.4352], ["Ga", 0.8333, 0.5, 0.4352], ["Ga", 0.0, 0.8333, 0.4352], ["Ga", 1.0, 0.3333, 0.4352], ["N", 0.0, 0.5, 0.4215], ["N", 0.1667, 0.8333, 0.4215], ["N", 0.0, 0.0, 0.4215], ["N", 0.1667, 0.3333, 0.4215], ["N", 0.3333, 0.6667, 0.4215], ["N", 0.3333, 0.1667, 0.4215], ["N", 0.5, 0.5, 0.4215], ["N", 0.6667, 0.8333, 0.4215], ["N", 0.5, 0.0, 0.4215], ["N", 0.6667, 0.3333, 0.4215], ["N", 0.8333, 0.6667, 0.4215], ["N", 0.8333, 0.1667, 0.4215], ["Ga", 0.0, 0.5, 0.3794], ["Ga", 0.1667, 0.8333, 0.3794], ["Ga", 0.0, 0.0, 0.3794], ["Ga", 0.1667, 0.3333, 0.3794], ["Ga", 0.3333, 0.6667, 0.3794], ["Ga", 0.3333, 0.1667, 0.3794], ["Ga", 0.5, 0.5, 0.3794], ["Ga", 0.6667, 0.8333, 0.3794], ["Ga", 0.5, 0.0, 0.3794], ["Ga", 0.6667, 0.3333, 0.3794], ["Ga", 0.8333, 0.6667, 0.3794], ["Ga", 0.8333, 0.1667, 0.3794], ["N", 0.1667, 0.6667, 0.3657], ["N", 0.3333, 1.0, 0.3657], ["N", 0.1667, 0.1667, 0.3657], ["N", 0.3333, 0.5, 0.3657], ["N", 0.5, 0.8333, 0.3657], ["N", 0.5, 0.3333, 0.3657], ["N", 0.6667, 0.6667, 0.3657], ["N", 0.8333, 1.0, 0.3657], ["N", 0.6667, 0.1667, 0.3657], ["N", 0.8333, 0.5, 0.3657], ["N", 0.0, 0.8333, 0.3657], ["N", 1.0, 0.3333, 0.3657], ["H", 0.3333, 1.0, 0.3438], ["H", 0.1667, 0.1667, 0.3438], ["H", 0.3333, 0.5, 0.3438], ["H", 0.5, 0.8333, 0.3438], ["H", 0.6667, 0.6667, 0.3438], ["H", 0.6667, 0.1667, 0.3438], ["H", 0.8333, 0.5, 0.3438], ["H", 0.0, 0.8333, 0.3438], ["H", 1.0, 0.3333, 0.3438], ["Ga", 0.0025, 0.5053, 0.0032], ["Ga", 0.1683, 0.8334, 0.9999], ["Ga", 0.9992, 0.9983, 0.999], ["Ga", 0.1722, 0.3409, 0.9997], ["Ga", 0.3325, 0.6664, 0.001], ["Ga", 0.3319, 0.1682, 0.0003], ["Ga", 0.4995, 0.5012, 0.0012], ["Ga", 0.6668, 0.84, 0.9987], ["Ga", 0.5028, 0.0061, 0.0], ["Ga", 0.6768, 0.3404, 0.9988], ["Ga", 0.8329, 0.6687, 0.0009], ["Ga", 0.8418, 0.1722, 0.9986], ["N", 0.1709, 0.6726, 0.0152], ["N", 0.3344, 0.003, 0.0139], ["N", 0.1659, 0.1686, 0.0129], ["N", 0.3361, 0.5023, 0.0155], ["N", 0.4997, 0.8371, 0.013], ["N", 0.5034, 0.3335, 0.0125], ["N", 0.6667, 0.6719, 0.0132], ["N", 0.8354, 0.0017, 0.0133], ["N", 0.6723, 0.1713, 0.0128], ["N", 0.8343, 0.5042, 0.0153], ["N", 0.0022, 0.8342, 0.0136], ["N", 0.0048, 0.3375, 0.0139], ["Ga", 0.1677, 0.6681, 0.0564], ["Ga", 0.3334, 0.0001, 0.0557], ["Ga", 0.1662, 0.1669, 0.0553], ["Ga", 0.3332, 0.5, 0.0564], ["Ga", 0.5001, 0.8338, 0.0553], ["Ga", 0.5008, 0.3331, 0.0552], ["Ga", 0.6667, 0.6679, 0.0554], ["Ga", 0.8336, 0.0001, 0.0552], ["Ga", 0.6679, 0.1676, 0.0551], ["Ga", 0.8328, 0.5003, 0.0564], ["Ga", 0.0006, 0.8336, 0.0555], ["Ga", 0.0006, 0.3331, 0.0557], ["N", 0.0, 0.5, 0.0695], ["N", 0.1667, 0.8333, 0.0695], ["N", 0.0, 0.0, 0.0695], ["N", 0.1667, 0.3333, 0.0695], ["N", 0.3333, 0.6667, 0.0695], ["N", 0.3333, 0.1667, 0.0695], ["N", 0.5, 0.5, 0.0695], ["N", 0.6667, 0.8333, 0.0695], ["N", 0.5, 0.0, 0.0695], ["N", 0.6667, 0.3333, 0.0695], ["N", 0.8333, 0.6667, 0.0695], ["N", 0.8333, 0.1667, 0.0695], ["Ga", 0.0, 0.5, 0.1115], ["Ga", 0.1667, 0.8333, 0.1115], ["Ga", 0.0, 0.0, 0.1115], ["Ga", 0.1667, 0.3333, 0.1115], ["Ga", 0.3333, 0.6667, 0.1115], ["Ga", 0.3333, 0.1667, 0.1115], ["Ga", 0.5, 0.5, 0.1115], ["Ga", 0.6667, 0.8333, 0.1115], ["Ga", 0.5, 0.0, 0.1115], ["Ga", 0.6667, 0.3333, 0.1115], ["Ga", 0.8333, 0.6667, 0.1115], ["Ga", 0.8333, 0.1667, 0.1115], ["N", 0.1667, 0.6667, 0.1253], ["N", 0.3333, 1.0, 0.1253], ["N", 0.1667, 0.1667, 0.1253], ["N", 0.3333, 0.5, 0.1253], ["N", 0.5, 0.8333, 0.1253], ["N", 0.5, 0.3333, 0.1253], ["N", 0.6667, 0.6667, 0.1253], ["N", 0.8333, 1.0, 0.1253], ["N", 0.6667, 0.1667, 0.1253], ["N", 0.8333, 0.5, 0.1253], ["N", 0.0, 0.8333, 0.1253], ["N", 1.0, 0.3333, 0.1253], ["Ga", 0.1667, 0.6667, 0.1673], ["Ga", 0.3333, 1.0, 0.1673], ["Ga", 0.1667, 0.1667, 0.1673], ["Ga", 0.3333, 0.5, 0.1673], ["Ga", 0.5, 0.8333, 0.1673], ["Ga", 0.5, 0.3333, 0.1673], ["Ga", 0.6667, 0.6667, 0.1673], ["Ga", 0.8333, 1.0, 0.1673], ["Ga", 0.6667, 0.1667, 0.1673], ["Ga", 0.8333, 0.5, 0.1673], ["Ga", 0.0, 0.8333, 0.1673], ["Ga", 1.0, 0.3333, 0.1673], ["N", 0.0, 0.5, 0.1811], ["N", 0.1667, 0.8333, 0.1811], ["N", 0.0, 0.0, 0.1811], ["N", 0.1667, 0.3333, 0.1811], ["N", 0.3333, 0.6667, 0.1811], ["N", 0.3333, 0.1667, 0.1811], ["N", 0.5, 0.5, 0.1811], ["N", 0.6667, 0.8333, 0.1811], ["N", 0.5, 0.0, 0.1811], ["N", 0.6667, 0.3333, 0.1811], ["N", 0.8333, 0.6667, 0.1811], ["N", 0.8333, 0.1667, 0.1811], ["Ga", 0.0, 0.5, 0.2231], ["Ga", 0.1667, 0.8333, 0.2231], ["Ga", 0.0, 0.0, 0.2231], ["Ga", 0.1667, 0.3333, 0.2231], ["Ga", 0.3333, 0.6667, 0.2231], ["Ga", 0.3333, 0.1667, 0.2231], ["Ga", 0.5, 0.5, 0.2231], ["Ga", 0.6667, 0.8333, 0.2231], ["Ga", 0.5, 0.0, 0.2231], ["Ga", 0.6667, 0.3333, 0.2231], ["Ga", 0.8333, 0.6667, 0.2231], ["Ga", 0.8333, 0.1667, 0.2231], ["N", 0.1667, 0.6667, 0.2368], ["N", 0.3333, 1.0, 0.2368], ["N", 0.1667, 0.1667, 0.2368], ["N", 0.3333, 0.5, 0.2368], ["N", 0.5, 0.8333, 0.2368], ["N", 0.5, 0.3333, 0.2368], ["N", 0.6667, 0.6667, 0.2368], ["N", 0.8333, 1.0, 0.2368], ["N", 0.6667, 0.1667, 0.2368], ["N", 0.8333, 0.5, 0.2368], ["N", 0.0, 0.8333, 0.2368], ["N", 1.0, 0.3333, 0.2368], ["H", 0.3333, 1.0, 0.2587], ["H", 0.1667, 0.1667, 0.2587], ["H", 0.3333, 0.5, 0.2587], ["H", 0.5, 0.8333, 0.2587], ["H", 0.6667, 0.6667, 0.2587], ["H", 0.6667, 0.1667, 0.2587], ["H", 0.8333, 0.5, 0.2587], ["H", 0.0, 0.8333, 0.2587], ["H", 1.0, 0.3333, 0.2587], ["O", 0.8164, 0.7601, 0.904], ["O", 0.9911, 0.2669, 0.8122], ["Be", 0.4214, 0.0629, 0.7137], ["O", 0.2949, 0.6177, 0.9631], ["Y", 0.8588, 0.3365, 0.8342], ["O", 0.0608, 0.1313, 0.7789], ["O", 0.1771, 0.4041, 0.7084], ["O", 0.5663, 0.6515, 0.805], ["Be", 0.1276, 0.4397, 0.8052], ["O", 0.5534, 0.3638, 0.7431], ["O", 0.1086, 0.1159, 0.6931], ["Be", 0.4771, 0.0139, 0.8375], ["Y", 0.8698, 0.9121, 0.8699], ["Be", 0.8216, 0.3301, 0.6544], ["O", 0.5906, 0.4914, 0.906], ["Be", 0.6646, 0.6576, 0.65], ["Be", 0.6162, 0.2263, 0.8697], ["O", 0.7084, 0.091, 0.7782], ["Be", 0.3357, 0.0021, 0.9578], ["O", 0.1015, 0.7315, 0.7349], ["O", 0.1437, 0.5474, 0.9176], ["O", 0.0924, 0.4607, 0.7696], ["O", 0.4812, 0.4975, 0.9617], ["Be", 0.1933, 0.1403, 0.7635], ["O", 0.7982, 0.5921, 0.724], ["O", 0.6545, 0.8089, 0.6411], ["Be", 0.2885, 0.6045, 0.9032], ["Be", 0.4777, 0.4932, 0.6696], ["Y", 0.9216, 0.5466, 0.7609], ["O", 0.8005, 0.3329, 0.7414], ["Be", 0.0083, 0.5225, 0.9046], ["O", 0.8178, 0.831, 0.7026], ["Y", 0.6517, 0.3918, 0.7015], ["Be", 0.8247, 0.272, 0.7132], ["O", 0.3656, 0.3558, 0.6823], ["O", 0.3274, 0.2854, 0.9073], ["O", 0.1125, 0.737, 0.8592], ["Y", 0.6795, 0.0376, 0.9364], ["O", 0.7114, 0.3812, 0.9595], ["Be", 0.2814, 0.2749, 0.6548], ["Be", 0.5692, 0.1379, 0.6599], ["O", 0.9811, 0.7192, 0.6833], ["O", 0.5319, 0.1534, 0.6911], ["O", 0.2806, 0.631, 0.6407], ["O", 0.8708, 0.7103, 0.8448], ["O", 0.3239, 0.1418, 0.9591], ["O", 0.9184, 0.5765, 0.9195], ["O", 0.8424, 0.3641, 0.6874], ["Y", 0.954, 0.8877, 0.7835], ["Be", 0.3493, 0.3714, 0.8358], ["O", 0.088, 0.0032, 0.8983], ["O", 0.0078, 0.9853, 0.9595], ["O", 0.4, 0.7812, 0.7632], ["O", 0.818, 0.6548, 0.7807], ["O", 0.2744, 0.2032, 0.837], ["Y", 0.1444, 0.9676, 0.664], ["O", 0.8451, 0.1451, 0.7179], ["Be", 0.3389, 0.5041, 0.95], ["O", 0.651, 0.8585, 0.8536], ["O", 0.7791, 0.4016, 0.7977], ["O", 0.1863, 0.3268, 0.6416], ["O", 0.6637, 0.2881, 0.644], ["Be", 0.1825, 0.0866, 0.719], ["Y", 0.6023, 0.9281, 0.7373], ["O", 0.416, 0.4747, 0.8624], ["O", 0.0778, 0.5246, 0.825], ["O", 0.3607, 0.9646, 0.8625], ["O", 0.7697, 0.0264, 0.8947], ["Be", 0.9215, 0.6261, 0.6547], ["Y", 0.5976, 0.2223, 0.7722], ["O", 0.6159, 0.607, 0.6834], ["Y", 0.8794, 0.0334, 0.6799], ["O", 0.4585, 0.1107, 0.8127], ["Y", 0.0054, 0.8204, 0.9329], ["Be", 0.4257, 0.4935, 0.7959], ["Be", 0.3987, 0.3219, 0.7539], ["Y", 0.6416, 0.632, 0.7519], ["O", 0.9552, 0.5065, 0.6422], ["O", 0.115, 0.9781, 0.7479], ["Be", 0.0773, 0.583, 0.8541], ["Y", 0.1101, 0.4446, 0.6678], ["O", 0.5196, 0.5226, 0.6382], ["Y", 0.5154, 0.3072, 0.9338], ["O", 0.958, 0.4714, 0.8739], ["O", 0.9081, 0.9911, 0.8226], ["O", 0.8282, 0.6606, 0.9609], ["O", 0.869, 0.2158, 0.6455], ["Be", 0.147, 0.5704, 0.9502], ["O", 0.53, 0.1956, 0.8971], ["O", 0.8059, 0.6483, 0.6407], ["O", 0.7469, 0.8637, 0.7655], ["O", 0.4878, 0.0261, 0.9598], ["O", 0.6463, 0.1115, 0.8538], ["O", 0.391, 0.5582, 0.916], ["O", 0.5331, 0.7065, 0.7244], ["Be", 0.2708, 0.8082, 0.8666], ["O", 0.2567, 0.9905, 0.7072], ["O", 0.3125, 0.6973, 0.8763], ["O", 0.4526, 0.8717, 0.8205], ["Be", 0.8611, 0.5243, 0.9519], ["Y", 0.3247, 0.8985, 0.7873], ["O", 0.1013, 0.8291, 0.8053], ["Be", 0.234, 0.2992, 0.7053], ["O", 0.466, 0.0372, 0.7436], ["Be", 0.2319, 0.722, 0.6559], ["O", 0.6348, 0.9026, 0.6885], ["O", 0.2616, 0.2353, 0.7336], ["Be", 0.4238, 0.4499, 0.8955], ["O", 0.1964, 0.8614, 0.9596], ["Be", 0.3786, 0.2112, 0.8104], ["Be", 0.1612, 0.8883, 0.7318], ["O", 0.3034, 0.1573, 0.6416], ["Be", 0.0328, 0.7633, 0.8346], ["O", 0.6883, 0.3744, 0.8547], ["Be", 0.087, 0.6955, 0.7021], ["O", 0.1853, 0.6614, 0.6867], ["Y", 0.6935, 0.5328, 0.8178], ["O", 0.5402, 0.9957, 0.644], ["O", 0.0061, 0.5368, 0.9648], ["O", 0.2029, 0.3541, 0.9603], ["Be", 0.0118, 0.1402, 0.8099], ["O", 0.653, 0.8498, 0.9588], ["Y", 0.3002, 0.1171, 0.8758], ["Y", 0.7905, 0.5594, 0.8835], ["O", 0.3381, 0.1887, 0.7777], ["Y", 0.4258, 0.6594, 0.8417], ["Y", 0.6682, 0.9058, 0.8054], ["Y", 0.1414, 0.1729, 0.9348], ["Be", 0.8593, 0.7175, 0.7028], ["O", 0.2875, 0.4651, 0.8139], ["Y", 0.2983, 0.5747, 0.7421], ["Be", 0.5913, 0.893, 0.6571], ["O", 0.474, 0.3877, 0.8116], ["O", 0.851, 0.1687, 0.9598], ["Y", 0.9341, 0.2318, 0.762], ["O", 0.9805, 0.9833, 0.6425], ["Y", 0.6367, 0.6701, 0.9347], ["Be", 0.6744, 0.9977, 0.8684], ["O", 0.1892, 0.8204, 0.6407], ["O", 0.4098, 0.4744, 0.7622], ["Be", 0.6448, 0.757, 0.6982]]}, "definitions": "The barrier for holes is the channel's valence edge less the insulator's, and that for electrons is the insulator's conduction edge less the channel's. By our own rule, the glass's valence edge passes over one filled level for every 20 anions, which in oxides usually puts it 0.2 to 0.7 eV under the highest, and with nitrogen can put it further. Its conduction edge passes over up to as many empty levels that are spread over fewer than ten atoms.", "run_times": ["r²SCAN and HSE06 on the channel's crystal (4 atoms): 11 s on 16 vCPUs (Intel Xeon).", "melt, quench and vibrations of the glass with PET-MAD, 6 runs (121 atoms): 1,148 to 1,803 s each on 4 vCPUs (AMD EPYC, Intel Xeon).", "r²SCAN relaxation of the glass in the DFT code, 6 runs (121 atoms): 194 to 363 s each on 16 vCPUs (Intel Xeon).", "levels of the glass in the DFT code, once with HSE06 and twice with dielectric-dependent PBE0, 6 runs (121 atoms): 228 to 395 s each on 16 vCPUs (Intel Xeon).", "melt and quench of the insulator on the channel with PET-MAD, 10 runs (309 atoms): 752 to 1,524 s each on 16 vCPUs (AMD EPYC, Intel Xeon).", "r²SCAN relaxation of the stack in the DFT code, 10 runs (399 atoms): 554 to 1,122 s each on 16 vCPUs (Intel Xeon)."]}